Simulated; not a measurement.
{"formula": "Sc3Cu7Zn2", "space_group": "R-3m", "property": "orbital make-up of the electronic states", "method": {"name": "r²SCAN, with Löwdin's projections of the states", "program": "our DFT code", "known_error": "In our tests on 61 crystals, our DFT code and VASP agreed within 0.05 eV on a centre and 1 point on a share nine times in ten, but another choice of orbitals often changes a share by 10 to 60% of itself, and typically moves a centre by 0.1 eV, or by 0.3 for an early metal's d and 0.7 for a metal's p."}, "notes": ["Our DFT code projects the states on free atoms' orbitals, made orthogonal by Löwdin's method, and our own script averages over energy, so counts and shares are approximate.", "A shell's centre is the mean energy of the middle 80% of its filled states, over all its element's atoms, and its marks are the means around their 10% and 90% points. Its count includes its share of the bonds, so a formally empty shell has one too.", "In our tests against measurement (in arXiv:1505.05245 and arXiv:2007.11150), r²SCAN put the d states of Zn and Cd 1.6 to 3.2 eV too high.", "Energies are from the Fermi level, and states are counted down to −12 eV, or −17 for Sc 3d and Zn 3d. A shell may have gaps between its marks, so its centre is a mean and needn't be a level. Weight in a distant band can pull a mark far out, and the centre too.", "Densities of states are of both spins, and are converged to about 5%, except beside narrow peaks and in dips. Those at the Fermi level are averaged over about 0.1 eV, so beside a steep edge they take in its tail.", "The rest of the states lies in shells that aren't named, such as most elements' outer s, or in no orbital, as between the atoms. Most metals' empty p shells aren't projected on, so their neighbours' counts and shares take in part of that weight.", "The d shell of Sc is wide enough to take in part of the neighbours' states, so its weight in the filled states and at the Fermi level can be too high."], "structure": {"cell": {"a": 5.001, "c": 24.136}, "sites": [["Sc", "3a", 0, 0, 0], ["Sc", "6c", 0, 0, 0.1413], ["Cu", "3b", 0, 0, 0.5], ["Cu", "18h", 0.1653, 0.8347, 0.2488], ["Zn", "6c", 0, 0, 0.3332]], "relaxed_in": "r²SCAN", "starting_structure": "a calculated one from the Alexandria database"}, "values": {"filled_shells": {"Sc 3d": {"electrons_per_atom": 1.9, "centre_eV": -1.97, "lower_mark_eV": -5.0, "upper_mark_eV": -0.2}, "Cu 3d": {"electrons_per_atom": 9.7, "centre_eV": -3.33, "lower_mark_eV": -4.4, "upper_mark_eV": -2.3}, "Zn 3d": {"electrons_per_atom": 10.0, "centre_eV": -7.61, "lower_mark_eV": -7.8, "upper_mark_eV": -7.0}}, "states_at_the_fermi_level_per_eV_per_atom": 0.62, "mean_states_per_eV_per_atom_in_ranges_from_the_fermi_level": {"−1.5 to 0 eV": 0.49, "−0.3 to 0 eV": 0.57, "0 to 0.3 eV": 0.65, "0 to 1.5 eV": 0.7}, "shares_at_the_fermi_level_percent": {"Sc 3d": 48, "Cu 3d": 13, "the rest": 39}, "states_at_the_fermi_level_per_eV_per_atom_of_its_element": {"Sc 3d": 1.19, "Cu 3d": 0.14, "Zn 3d": 0.014}}, "ground_state": {"method": "r²SCAN", "program": "our DFT code", "energy_above_hull_meV_per_atom": 29, "magnetic_order": "none"}, "notes_on_the_results": {"notes": ["Within 1.5 eV of the Fermi level the density of states, per eV and atom and averaged over about 0.1 eV, is highest (1.28) at +0.75 eV. It stays above half of that from +0.48 to +1.03 eV. Within 1.5 eV of the Fermi level it is lowest (0.35) at +1.40 eV."]}, "run_times": {"this_property": ["Our DFT code, r²SCAN single point with density of states (12 atoms, 8×8×8 k-mesh, 16×16×16 k-mesh for the density of states): 44 s on 16 vCPUs (AMD EPYC)."]}}